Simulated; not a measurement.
{"formula": "Y5Al2Sn", "space_group": "I4/mcm", "property": "magnetic ground state among collinear orders", "method": {"name": "r²SCAN", "program": "dft", "known_error": "On metals with no moment on V to Ni or in an f shell in our tests, it told rightly whether a magnet has a net moment or is an antiferromagnet in 4 of 7, gave moments to 7 of 18 that have no magnetic order, and made weak magnets' moments several times too large. Its competing phases and elements may have used any of our builds. Put on one zero, their energies agreed within 0.13 meV per atom in nine of ten, but about one magnetic run in fifty ended in another state."}, "notes": ["The moments are spins alone, and a site's is that within a sphere whose radius is about 0.4 of its atom's shortest bond.", "A label such as Y1 counts that element's sites, in the structure's order.", "The values with spin–orbit coupling rest on a further run, with no atom moved and the spins started along c. All the others leave it out.", "The polarisation is averaged over about 0.1 eV."], "caution": "Some of these results are doubtful; see the notes after them.", "structure": {"cell": {"a": 7.979, "c": 13.802}, "sites": [["Y", "4c", 0, 0, 0], ["Y", "16l", 0.1653, 0.6653, 0.1456], ["Al", "8h", 0.3755, 0.8755, 0], ["Sn", "4a", 0, 0, 0.25]], "relaxed_in": "r²SCAN", "starting_structure": "a calculated one from the Alexandria database"}, "values": {"magnetic_order": "ferromagnetic", "kind_of_order_is_decided_in_this_method": false, "net_moment_μB_per_formula_unit": 0.71, "magnetisation_T": 0.038, "site_moments_μB": {"Y1": 0.09, "Y2": 0.05}, "spin_polarisation_at_fermi_level_percent": 2, "with_spin_orbit": {"net_spin_moment_μB_per_formula_unit": 0.71}, "without_it_on_the_same_k_points": {"net_spin_moment_μB_per_formula_unit": 0.72}, "list_of_orders": [{"order": "parallel spins", "energy_meV_per_magnetic_atom": 0}, {"order": "no moments", "energy_meV_per_magnetic_atom": 1.4}]}, "ground_state": {"method": "r²SCAN", "program": "dft", "energy_above_hull_meV_per_atom": 0}, "notes_on_the_results": {"notes": ["By their coarse meshes of k-points, the list's energies can be several meV off.", "The magnetic order is undecided, since the lowest states are too close to rank with confidence. One of them has no moments, and the values are for another. DFT often gives a metal weak moments that the real one lacks, so this one's may not be real.", "No state is clearly lower than this one, of those found from seven collinear starts. The list's distances and energies, per Y, are from rougher runs with fewer k-points, on the structure relaxed from parallel spins. With the full k-points, and relaxed only where that promised a gain, the best other state lies 2.2 meV per Y higher. One rougher run, whose opposed spins are slight within the atomic spheres, ended 0.3 meV per Y above parallel spins, and isn't counted among the other states."]}}